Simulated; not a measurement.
{"formula": "ScZr2Zn", "space_group": "Cm", "property": "Bader charges", "method": {"name": "r²SCAN, with Bader's analysis of the density", "program": "our DFT code", "known_error": "In our tests on over 100 crystals, our DFT code's and VASP's mean charges of an element differed by 0.01 e in the median, and by about 0.3 e at most, in perchlorates, where our DFT code's match a calculation with all the electrons."}, "notes": ["Sites are numbered by element in the order of the structure's list, and are given only where an element's atoms differ by 0.05 e or more.", "A Bader charge is not an oxidation state: in a salt it's usually smaller, and in an alloy it also counts how the atoms share the space.", "Our own script averages the atoms' charges, and gives any maximum of the density on a bond between two like atoms of a non-metal or metalloid to those atoms.", "Electrons between the atoms, as in an electride, count as an atom's unless the density has a maximum there."], "values": {"mean_charges_e": {"Sc": 1.18, "Zr": 0.11, "Zn": -1.39}, "charges_of_unlike_sites_e": {"Zr1": 0.36, "Zr2": -0.14}, "mean_basin_volumes_Å3": {"Sc": 13.5, "Zr": 23.5, "Zn": 23.5}}, "structure": {"cell": {"a": 10.983, "b": 3.243, "c": 5.21, "beta": 115.16}, "sites": [["Sc", "2a", 0, 0, 0], ["Zr", "2a", 0.2186, 0, 0.632], ["Zr", "2a", 0.4451, 0, 0.4496], ["Zn", "2a", 0.7257, 0, 0.0986]], "relaxed_in": "r²SCAN", "starting_structure": "a calculated one from the Alexandria database"}, "ground_state": {"method": "r²SCAN", "program": "our DFT code", "energy_above_hull_meV_per_atom": 88, "magnetic_order": "none"}, "run_times": {"this_property": ["Our DFT code, r²SCAN single point with Bader charges (4 atoms, 2,640 k-points): 27 s on 16 vCPUs (Intel Xeon)."]}}